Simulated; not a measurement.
{"property": "hyperfine couplings of a paramagnetic defect, as ESR and ENDOR would see them", "host": "hexagonal La₂O₃", "formula": "La2O3", "defect": "Hf on a site of La next to a vacancy of O", "symbol": "Hf_La–v_O", "charge": -2, "spin_S": "3/2", "lies_on": "site 2 of O's 2 kinds (4 La at a mean 2.39 Å in the crystal)", "method": "Every coupling is calculated by DFT, and not measured, in the plane-wave PAW program VASP 6.6.1 (a patched build), with the tensors as in Szász, Hornos, Marsman and Gali (Phys. Rev. B 88, 075202). Each is under its method's name: the screened hybrid HSE06; DD-PBE0, an unscreened hybrid with a share of 1/ε∞ = 0.225 of exact exchange (with ε∞ from r²SCAN in our DFT code); the meta-GGA r²SCAN; or the GGA PBEsol. With less exact exchange a trapped carrier tends to spread further. The cell has 120 sites, on r²SCAN's lattice from our DFT code, with the Γ point alone, a cutoff of 400 eV and the PAW files Hf_sv, La_GW and O. The starting structure and the spin came from an earlier search over sites, shapes and spins, in r²SCAN and HSE06 in our DFT code. HSE06 relaxed it at that spin, aiming at forces under 0.05 eV/Å. Each method was then made self-consistent at that one structure and spin, from HSE06's orbitals. The contact term includes VASP's perturbative term for the core's polarisation at O, which VASP finds with a GGA's potential in every method. It leaves out the frozen core's polarisation at Hf and La. No quadrupole coupling is given for Hf and La, as the field gradient there depends too much on the PAW file or on spin–orbit coupling. No zero-field splitting is given, since this method can't give one for spins on heavier atoms or on separate anions. The calculation is scalar-relativistic, with no spin–orbit coupling, and so has no g shift and no orbital term. It has no vibrations either. Nuclear spins, moments and abundances are from EasySpin's table, after Stone (IAEA INDC(NDS)-0658 and 0650).", "lab_check": "Couplings of a host's own d metal, or of a guest like it, with spin in its d shell are hardly checked, and may be as poor as those of other transition metals. For transition-metal guests' own nuclei, the method missed its check against 28 measured couplings: HSE06's median error in a coupling's size was 39%, with 8 within 30%. DD-PBE0's was 39%, r²SCAN's 51% and PBEsol's 48%. Even the 16 d³ and d⁵ ions of V to Fe, which have little orbital moment, were all too small in size in HSE06, by 30 to 57%. The 5 d⁷ and d⁸ ions of Co, Ni and Cu, whose orbital term is left out, were all too large, by 15 to 216%. For nuclei other than transition-metal guests' own, the method passed its check against 73 measured couplings of 45 centres: HSE06's median error in a coupling's size was 7%, with 65 within 30%. DD-PBE0's was 7%, r²SCAN's 10% and PBEsol's 19%. HSE06's median error in 16 measured quadrupole couplings' sizes was 8%, and 58 of 71 centres had the point group of their source's model. Signs weren't checked, and many of the measured values were read from abstracts or from others' tables. Another 8 measured centres have no finished calculation.", "known_error": "In tests in HSE06 on a few centres, the largest coupling of the atom with the most spin changed by up to 7% in a cell twice as large (5 centres, in SiC, AlN, Si₃N₄ and HfO₂), by up to 3% with a higher cutoff and finer grids (9 centres), and by under 1% when relaxed further (10). In the first two of those tests, weaker couplings changed by up to 11% and 6%. All of those were at the Γ point. For five more centres in smaller cells of InGaZnO₄, In₂O₃ and ZnO, three of them at a mean-value point, the higher cutoff and finer grids changed none by over 4%. In narrower gaps the spin reaches further, and the errors are larger: for Se⁺ in Si, in PBEsol, 512 sites on a mesh changed the nearest Si's coupling by about 20%, and a weaker one by over a factor of two. Each PAW file was tested on a few small radicals or free ions, against all-electron X2C in PySCF in the same functional, with the coupling's operator by our own code. Each isotope below has VASP's error in a for the worst test with s-like spin, and for the worst with pure p or d spin, whose a comes from polarisation alone, where there was such a test. Those errors are percentages of the all-electron HSE06 value, and a positive one lies on the side away from zero. With p or d spin, much of r²SCAN's and PBEsol's difference from HSE06 in a is this error in the core's treatment, so b and the atoms' spins compare the functionals more fairly. The field gradients weren't tested in that way. Quadrupole couplings of B, Zn, Ga, Ge and In may be somewhat off. Searching 61 defects again, with three times the random moves, found a lower state at 7 of their 183 stable charges (4%).", "definitions": "Couplings are for H = S·A·I, with the state's whole spin S, and include the sign of the isotope's magnetic moment. The isotropic part a is the contact term. The axial part b is half of the dipolar principal value of largest size, so an axial tensor has a + 2b along its axis and a − b across it. At g = 2, 28.0 MHz splits a line by 1 mT. Vzz is the electric field gradient's principal value of largest size, and η is |Vxx − Vyy|/|Vzz|. In the methods other than HSE06, b and Vzz are from the principal values whose axes lie nearest to HSE06's. An atom's spin is the net spin, in electrons, of all the space that is nearer to it than to any other atom, so a vacancy's is shared among its neighbours. The parts by angular momentum are those within its PAW sphere, which misses much of a diffuse orbital and can take in some of a neighbour's. Places are in Å from the defect's middle. They and the axes are in the Cartesian frame of the primitive cell below. A small v is a vacancy.", "notes": ["Another state, with S = 1/2, was relaxed too, and in HSE06 lies 0.08 eV above this one, which is too close to tell which is the ground state.", "Spin lies in the d shell of La. Except in high-spin d⁵ and octahedral d³, the missing orbital term can change its couplings by up to a factor of three, or even their sign."], "structure_in_HSE06": {"in_words": "One Hf lies 0.46 Å from a 7-fold site of La, with 3 O at 2.02 Å. A 4-fold site of O is empty, 1.99 Å from the Hf.", "atoms_as_element_x_y_z_spin": ["Hf 0.00 0.00 1.00 0.23", "O 0.00 -2.02 1.01 0.11", "O -1.75 1.02 1.03 0.11", "O 1.75 1.01 1.02 0.11", "La 0.00 -2.14 -1.66 0.47", "La 1.86 1.08 -1.65 0.47", "La -1.86 1.08 -1.66 0.47", "O -2.06 -1.17 -3.18 0.06", "O 2.05 -1.18 -3.18 0.06", "O 0.00 2.39 -3.21 0.06", "O 2.24 -1.30 3.05 0.00", "O -2.24 -1.30 3.05 0.00", "O 0.00 2.60 3.05 0.00", "La 0.00 0.01 -4.66 0.15"]}, "spin_on_all_atoms_by_element": {"HSE06": {"Hf": 0.23, "La": 1.82, "O": 0.94}, "DD-PBE0": {"Hf": 0.23, "La": 1.82, "O": 0.95}, "r²SCAN": {"Hf": 0.21, "La": 1.87, "O": 0.91}, "PBEsol": {"Hf": 0.26, "La": 1.82, "O": 0.92}}, "isotopes": {"¹⁷⁷Hf": {"I": "7/2", "γ/2π_MHz/T": 1.728, "Q_barn": 3.37, "natural_abundance_percent": 18.6, "tests_on_radicals": {"with pure d spin": "none", "with s-like spin": {"all_electron_a_in_HSE06_MHz": 511, "VASP's_error_percent": {"HSE06": 10, "r²SCAN": 10, "PBEsol": 12}}, "VASP's_error_in_b_in_HSE06_percent": -7}}, "¹³⁹La": {"I": "7/2", "γ/2π_MHz/T": 6.061, "Q_barn": 0.2, "natural_abundance_percent": 99.91, "tests_on_radicals": {"with pure d spin": "none", "with s-like spin": {"all_electron_a_in_HSE06_MHz": 2920, "VASP's_error_percent": {"HSE06": -8, "r²SCAN": -11, "PBEsol": -17}}, "VASP's_error_in_b_in_HSE06_percent": -2}}, "¹⁷O": {"I": "5/2", "γ/2π_MHz/T": -5.774, "Q_barn": -0.0256, "natural_abundance_percent": 0.038, "tests_on_radicals": {"with s-like spin": {"all_electron_a_in_HSE06_MHz": -275, "VASP's_error_percent": {"HSE06": 3, "r²SCAN": 15, "PBEsol": 6}}, "with pure p spin": {"all_electron_a_in_HSE06_MHz": -58.8, "VASP's_error_percent": {"HSE06": 5, "r²SCAN": 69, "PBEsol": 19}}, "VASP's_error_in_b_in_HSE06_percent": 2}}}, "about_the_shells": "No symmetry was imposed on the runs. The approximate point group has those of the crystal's operations that keep the nearby atoms within 0.07 Å (0.2 Å in a flexible network, if its bonds match), and the main spins and their couplings within 15%, in HSE06 or on a mesh if one was run. Spins and tensors are averaged over it, since the supercell and its k-point often have less symmetry than the defect. Where they split like nuclei by more than that, the group found is too low. A shell is the nuclei of one element that lie about as far from the defect's middle and whose principal values match within about 5% of the largest, by symmetry or by chance. Its values are their mean, and its place, neighbours and axis are those of one of them. Only the defect's own atoms, those with the most spin and the most strongly coupled are given, and none that lies nearly as close to the defect's image in the next cell. The values are for one frozen structure, whose spin can be gathered on fewer atoms than ESR finds. A real centre that hops or tunnels between like distortions shows their average, and one on another of the host's sites may differ.", "approximate_point_group": "C3v", "shells": [{"nucleus": "¹⁷⁷Hf", "count": 1, "role": "the defect's own", "place_Å": "0.00 0.00 1.00", "from_the_nearest_atom_with_the_most_spin_Å": 3.41, "neighbours": "3 O at 2.02 Å", "spin_on_each_atom": {"HSE06": 0.232, "DD-PBE0": 0.234, "r²SCAN": 0.213, "PBEsol": 0.261}, "spin_in_its_sphere_in_HSE06": {"s": -0.006, "p": 0.006, "d": 0.111}, "isotropic_a_MHz": {"HSE06": -86.2, "DD-PBE0": -83.6, "r²SCAN": -90.9, "PBEsol": -47.4}, "axial_b_MHz": {"HSE06": 1.6, "DD-PBE0": 1.47, "r²SCAN": 2.08, "PBEsol": 0.61}, "principal_values_in_HSE06_MHz": [-87.8, -87.8, -83.0], "axis_of_b_in_HSE06": "0.00 0.00 1.00"}, {"nucleus": "¹³⁹La", "count": 3, "role": "the one with the most spin in HSE06", "place_Å": "0.00 -2.14 -1.66", "neighbours": "6 O at 2.39 to 2.97 Å", "spin_on_each_atom": {"HSE06": 0.471, "DD-PBE0": 0.467, "r²SCAN": 0.471, "PBEsol": 0.424}, "spin_in_its_sphere_in_HSE06": {"s": 0.006, "p": 0.021, "d": 0.172, "f": 0.024}, "isotropic_a_MHz": {"HSE06": 62.5, "DD-PBE0": 60.1, "r²SCAN": 81.1, "PBEsol": 47.4}, "axial_b_MHz": {"HSE06": 5.71, "DD-PBE0": 5.75, "r²SCAN": 5.93, "PBEsol": 5.39}, "principal_values_in_HSE06_MHz": [73.9, 59.8, 53.7], "axis_of_b_in_HSE06": "0.00 0.99 0.12"}, {"nucleus": "¹³⁹La", "count": 1, "place_Å": "0.00 0.01 -4.66", "from_the_nearest_atom_with_the_most_spin_Å": 3.69, "neighbours": "7 O at 2.36 to 2.80 Å", "spin_on_each_atom": {"HSE06": 0.149, "DD-PBE0": 0.149, "r²SCAN": 0.154, "PBEsol": 0.151}, "spin_in_its_sphere_in_HSE06": {"s": 0.004, "p": 0.009, "d": 0.038, "f": 0.018}, "isotropic_a_MHz": {"HSE06": 57.9, "DD-PBE0": 57.1, "r²SCAN": 58.9, "PBEsol": 52.6}, "axial_b_MHz": {"HSE06": 6.78, "DD-PBE0": 6.86, "r²SCAN": 6.48, "PBEsol": 6.27}, "principal_values_in_HSE06_MHz": [71.5, 51.1, 51.1], "axis_of_b_in_HSE06": "0.00 0.00 1.00"}, {"nucleus": "¹⁷O", "count": 3, "place_Å": "0.00 -2.02 1.01", "from_the_nearest_atom_with_the_most_spin_Å": 2.67, "neighbours": "1 Hf at 2.02 Å and 3 La at 2.43 to 2.67 Å", "spin_on_each_atom": {"HSE06": 0.107, "DD-PBE0": 0.108, "r²SCAN": 0.105, "PBEsol": 0.097}, "spin_in_its_sphere_in_HSE06": {"s": 0.001, "p": 0.026}, "isotropic_a_MHz": {"HSE06": -1.77, "DD-PBE0": -1.7, "r²SCAN": -3.54, "PBEsol": -0.34}, "core's_part_of_a_in_HSE06_MHz": 1.6, "axial_b_MHz": {"HSE06": -1.16, "DD-PBE0": -1.17, "r²SCAN": -1.16, "PBEsol": -1.0}, "principal_values_in_HSE06_MHz": [-4.08, -1.74, 0.52], "quadrupole_coupling_eQVzz/h_MHz": {"HSE06": -1.45, "DD-PBE0": -1.47, "r²SCAN": -1.39, "PBEsol": -1.52}, "η_in_HSE06": 0.52}, {"nucleus": "¹⁷O", "count": 1, "place_Å": "0.00 0.04 -7.14", "from_the_nearest_atom_with_the_most_spin_Å": 5.89, "neighbours": "4 La at 2.35 to 2.48 Å", "spin_on_each_atom": {"HSE06": 0.007, "DD-PBE0": 0.006, "r²SCAN": 0.006, "PBEsol": 0.006}, "spin_in_its_sphere_in_HSE06": {"s": 0.001, "p": 0.003}, "isotropic_a_MHz": {"HSE06": -2.24, "DD-PBE0": -2.21, "r²SCAN": -2.14, "PBEsol": -1.83}, "core's_part_of_a_in_HSE06_MHz": 0.14, "axial_b_MHz": {"HSE06": -0.23, "DD-PBE0": -0.23, "r²SCAN": -0.21, "PBEsol": -0.16}, "principal_values_in_HSE06_MHz": [-2.71, -2.01, -2.01], "axis_of_b_in_HSE06": "0.00 0.00 1.00", "quadrupole_coupling_eQVzz/h_MHz": {"HSE06": -0.68, "DD-PBE0": -0.68, "r²SCAN": -0.66, "PBEsol": -0.74}, "η_in_HSE06": 0.0}, {"nucleus": "¹³⁹La", "count": 3, "place_Å": "-3.87 -2.23 -1.63", "from_the_nearest_atom_with_the_most_spin_Å": 3.87, "neighbours": "7 O at 2.39 to 2.79 Å", "spin_on_each_atom": {"HSE06": 0.033, "DD-PBE0": 0.033, "r²SCAN": 0.035, "PBEsol": 0.041}, "spin_in_its_sphere_in_HSE06": {"p": 0.001, "d": 0.013, "f": 0.005}, "isotropic_a_MHz": {"HSE06": 1.02, "DD-PBE0": 1.01, "r²SCAN": 0.57, "PBEsol": 3.28}, "axial_b_MHz": {"HSE06": 0.72, "DD-PBE0": 0.75, "r²SCAN": 0.69, "PBEsol": 0.82}, "principal_values_in_HSE06_MHz": [2.47, 0.46, 0.13], "axis_of_b_in_HSE06": "0.80 0.46 0.38"}, {"nucleus": "¹⁷O", "count": 6, "place_Å": "1.90 -3.42 -0.97", "from_the_nearest_atom_with_the_most_spin_Å": 2.39, "neighbours": "4 La at 2.35 to 2.42 Å", "spin_on_each_atom": {"HSE06": 0.05, "DD-PBE0": 0.051, "r²SCAN": 0.048, "PBEsol": 0.048}, "spin_in_its_sphere_in_HSE06": {"p": 0.01}, "isotropic_a_MHz": {"HSE06": -0.51, "DD-PBE0": -0.49, "r²SCAN": -1.21, "PBEsol": -0.12}, "core's_part_of_a_in_HSE06_MHz": 0.63, "axial_b_MHz": {"HSE06": -0.71, "DD-PBE0": -0.71, "r²SCAN": -0.72, "PBEsol": -0.59}, "principal_values_in_HSE06_MHz": [-1.92, 0.6, -0.21], "axis_of_b_in_HSE06": "0.34 0.83 0.44", "quadrupole_coupling_eQVzz/h_MHz": {"HSE06": 0.63, "DD-PBE0": 0.64, "r²SCAN": 0.62, "PBEsol": 0.6}, "η_in_HSE06": 0.32}, {"nucleus": "¹⁷O", "count": 3, "place_Å": "2.24 -1.30 3.05", "from_the_nearest_atom_with_the_most_spin_Å": 5.28, "neighbours": "5 La at 2.42 to 2.80 Å", "spin_on_each_atom": {"HSE06": -0.005, "DD-PBE0": -0.004, "r²SCAN": -0.005, "PBEsol": -0.002}, "spin_in_its_sphere_in_HSE06": {"p": -0.003}, "isotropic_a_MHz": {"HSE06": 1.03, "DD-PBE0": 0.98, "r²SCAN": 1.14, "PBEsol": 0.59}, "core's_part_of_a_in_HSE06_MHz": -0.17, "axial_b_MHz": {"HSE06": 0.15, "DD-PBE0": 0.15, "r²SCAN": 0.21, "PBEsol": 0.08}, "principal_values_in_HSE06_MHz": [1.33, 0.91, 0.83], "axis_of_b_in_HSE06": "0.84 -0.48 0.25", "quadrupole_coupling_eQVzz/h_MHz": {"HSE06": 1.09, "DD-PBE0": 1.07, "r²SCAN": 0.94, "PBEsol": 0.92}, "η_in_HSE06": 0.17}], "agreement_between_methods": {"about": "Each is against HSE06. The overlap is 1 − Σ|s − s′|/Σ(|s| + |s′|) over all atoms, and is 1 where their spins are the same. The counts and the mean are over the shells above that have a principal value of 5 MHz or more in HSE06, and the mean is of the changes' sizes, in the principal value whose axis lies nearest to that of HSE06's largest. DD-PBE0 has nearly HSE06's share of exact exchange in this host, so their agreement is little test.", "DD-PBE0": {"overlap_of_the_atoms'_spins": 1.0, "shells_with_the_same_sign_of_a": "3 of 3", "same_strongest_shell": true, "mean_change_in_the_largest_principal_value_percent": 2}, "r²SCAN": {"overlap_of_the_atoms'_spins": 0.98, "shells_with_the_same_sign_of_a": "3 of 3", "same_strongest_shell": true, "mean_change_in_the_largest_principal_value_percent": 11}, "PBEsol": {"overlap_of_the_atoms'_spins": 0.93, "shells_with_the_same_sign_of_a": "3 of 3", "same_strongest_shell": false, "mean_change_in_the_largest_principal_value_percent": 25}}, "host_crystal": {"space_group": "P-3m1", "primitive_cell_Å": ["3.9352 0.0000 0.0000", "-1.9676 3.4080 0.0000", "0.0000 0.0000 6.1270"], "supercell_matrix": [[2, 4, 0], [2, -2, 0], [-1, -2, -2]], "nearest_image_Å": 13.6}, "run_times": ["a rough start in PBEsol or PBEsol+U, an HSE06 relaxation, and the couplings in HSE06 and then in the three other methods, in VASP (119 atoms): 7,323 s on 16 vCPUs (Intel Xeon).", "a rough start in PBEsol or PBEsol+U and an HSE06 relaxation of the other state, in VASP (119 atoms): 4,059 s on 16 vCPUs (Intel Xeon)."]}